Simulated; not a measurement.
{"step": "H in the O vacancy + H on a nearby anion → the vacancy + H₂, in a cell of charge +2", "site": "a vacancy of O", "place": "5.1 Å into the amorphous Al₂O₃ from interface 2, amorphous InGaZnO₄ over amorphous Al₂O₃", "stack": "amorphous Al₂O₃ on amorphous InGaZnO₄", "series": ["the reactions of one O vacancy (at O234, a vacancy of O) in a stack of amorphous Al₂O₃ on amorphous InGaZnO₄, by the reagent", "the step H in the O vacancy + H on a nearby anion → the vacancy + H₂, in a cell of charge +2, at the O vacancy of amorphous Al₂O₃ in a stack of amorphous Al₂O₃ on amorphous InGaZnO₄, by its depth at interface 2, amorphous InGaZnO₄ over amorphous Al₂O₃", "H in the O vacancy + H on a nearby anion → the vacancy + H₂, in a cell of charge +2, at the vacancy that O234 leaves in a stack of amorphous Al₂O₃ on amorphous InGa₃Zn₂O₈, and in stacks made from the same glass, by the channel's share of In among In and Ga"], "model": "The clean cell has 270 atoms and is 11.0 × 11.0 Å in the plane. It repeats 14 Å of amorphous InGaZnO₄ and 11 Å of amorphous Al₂O₃, with no vacuum. The periodic stack has 14 Å of amorphous InGaZnO₄ and 11 Å of amorphous Al₂O₃, with two abrupt interfaces and no hydrogen. Both glasses were melted and quenched together, with walls to keep their cations from mixing, on the learned potential NEP89, and then annealed on the learned potential PET-MAD, while a restraint kept the layers from polarising along the normal. This one was chosen from 8 that r²SCAN relaxed, by their energies, gaps, built-in fields and odd coordinations. r²SCAN aged it by keeping whichever of 630 local disturbances lowered it, and relaxed its atoms and its period at a fixed area. The disorder of so small a cell leaves a built-in field of about 0.4 V/nm in the amorphous InGaZnO₄, in r²SCAN. It is one model of many possible local structures.", "method": "Plane-wave PAW DFT in our DFT code, with waves that fade out about a cutoff of 510 eV and end at 561, the one k-point (¼, ¼, ¼) and 0.01 eV of Gaussian smearing. A model of springs sketched routes for this step, with its possible partners and the sides from which they meet. A learned potential followed those, and proposed 4 routes. The meta-GGA r²SCAN took a single point at each one's top, and relaxed the ends of each, with all atoms free in a fixed lattice. It ran a climbing-image nudged elastic band of five inner images on 1 of them. The screened hybrid HSE06 then relaxed that route's ends and band again. The values in the double range-separated hybrid HISS are single points on HSE06's structures. A charge's periodic images are removed by this study's own solution of Komsa and Pasquarello's model for layered dielectrics. A band edge is the bulk's in the same functional, lined up by the potential in its layer. Every functional's start, top and end were solved with a search for lower electronic states. This is one step at one site of one model, and another mechanism can be lower. The energies have no vibrations, tunnelling or temperature.", "known_errors": "Against 10 measured activation energies of H₂'s reaction with dangling bonds and of the H's loss, with zero-point terms, HSE06 was 0.35 eV off on average (16% of their size). That missed our marks, but beat predicting no change between like cases. The others' mean misses were: HISS 0.36 eV (17%), r²SCAN 0.39 eV (18%). At the Si and Ge of a channel, its barriers counted from H₂ in the gas were on average 0.33 eV too low (21%), and its energies to free an H atom 0.48 eV too high (18%). Some of the measured barriers count from H₂ dissolved in the oxide, which could move that first error by 0.1 eV (6%) either way. Those are all in Si, SiGe, SiC or SiO₂, and no other material's, passivant's or step's energy was checked. In 162 cases drawn at random, a wider search from another seed found a top over 0.1 eV lower in r²SCAN for 11, by up to 1.05 eV (65% of its barrier). In 124 cases, VASP's r²SCAN barrier on the same structures differed by 0.01 eV on average (0.9%).", "notes": ["In r²SCAN another route's end, with the products placed otherwise, lies 0.72 eV under this one's, so the barrier from there is that much higher."], "conventions": "The reaction energy is the end's less the start's. Each is this route's own local minimum, with the reactants or the products side by side, and their lowest form can lie well under it. Atoms keep their numbers in the clean stack, but for added ones and the site's own H, which follow those, and z runs across the layers. Each near atom is given in one periodic image, so a bond may cross the cell's edge. An IAO charge is an atom's charge in our DFT code's intrinsic atomic orbitals. This thin cell's gap is wider than the bulk's, so it can hold a carrier on atoms that it would leave in a thick layer.", "bonds_in_HSE06": {"broken": ["Al150–H271", "O270–H272"], "formed": ["H271–H272"]}, "barrier_eV": {"HSE06": 1.05, "HISS": 1.15, "r²SCAN": 0.98}, "reverse_barrier_eV": {"HSE06": 0.1, "HISS": 0.14, "r²SCAN": 0.1}, "reaction_energy_eV": {"HSE06": 0.96, "HISS": 1.01, "r²SCAN": 0.88}, "agreement_of_the_functionals": {"spread_of_the_barrier": "0.17 eV, or 16% of HSE06's barrier", "all_give_the_reaction_energy_one_sign": true}, "paths": {"HSE06": {"distance_along_it_angstrom": [0.0, 0.33, 0.68, 1.09, 1.43, 1.8, 2.2], "uncorrected_energy_eV": [0.0, 0.04, 0.23, 0.7, 1.03, 0.95, 0.92], "lengths_angstrom": {"Al150–H271": [1.66, 1.68, 1.77, 1.96, 2.04, 2.16, 2.36], "Al158–H271": [2.88, 2.95, 3.0, 3.01, 3.01, 2.87, 2.8], "Al167–H271": [1.63, 1.64, 1.65, 1.66, 1.74, 1.82, 1.86], "O270–H272": [0.97, 0.97, 0.98, 1.08, 1.44, 1.78, 1.92], "H271–H272": [2.1, 1.88, 1.52, 1.15, 0.87, 0.78, 0.77]}}, "r²SCAN": {"distance_along_it_angstrom": [0.0, 0.33, 0.73, 1.06, 1.45, 1.82, 2.23], "uncorrected_energy_eV": [0.0, 0.04, 0.26, 0.61, 0.95, 0.89, 0.86], "lengths_angstrom": {"Al150–H271": [1.65, 1.67, 1.77, 1.92, 2.04, 2.18, 2.39], "Al158–H271": [2.87, 2.95, 2.99, 3.01, 3.0, 2.87, 2.79], "Al167–H271": [1.63, 1.63, 1.64, 1.66, 1.74, 1.8, 1.87], "O270–H272": [0.98, 0.97, 0.98, 1.06, 1.45, 1.76, 1.92], "H271–H272": [2.13, 1.9, 1.5, 1.19, 0.86, 0.78, 0.77]}}}, "hydrogen's_vibrations_in_r²SCAN": {"moving_atoms_with_all_others_held": ["H271", "H272"], "harmonic_modes_per_cm": {"start": [737, 845, 948, 1063, 2204, 3406], "top": ["397i", 624, 957, 1217, 1656, 2694], "end": [331, 581, 737, 1018, 1149, 3946]}, "zero_point_energy_to_add_eV": {"barrier": {"H": -0.127, "D": -0.09}, "reverse_barrier": {"H": -0.038, "D": -0.027}, "reaction_energy": {"H": -0.089, "D": -0.063}}}, "rates": {"about": "Estimates as (kT/h) exp(−barrier/kT), with any zero-point term above, and with no entropy or tunnelling. They are for atoms that already lie as at that end, so the supply of a reactant isn't in them. A barrier under 0.15 eV has none, nor has a path with no top between its ends, or an end that is held or that lies over a dip. The isotope ratio is from the harmonic partition functions of the modes above. An error of 0.1 eV is a factor of 18 at 125 °C, and of 6 at 400 °C.", "forward at 125 °C": {"log10_per_second": {"HSE06": 1.2, "HISS": 0.0, "r²SCAN": 2.1}, "spread_in_decades": 2.1, "rate_over_that_with_D_for_every_moving_H": 3.1}, "forward at 400 °C": {"log10_per_second": {"HSE06": 6.2, "HISS": 5.5, "r²SCAN": 6.8}, "spread_in_decades": 1.3, "rate_over_that_with_D_for_every_moving_H": 2.1}}, "electrons_in_HSE06": {"gap of amorphous InGaZnO₄, eV": 2.62, "start": {"iao_charges": {"H271": -0.28, "H272": 0.4, "Al167": 1.26, "Al158": 1.36, "Al150": 1.2, "O270": -0.72}}, "top": {"iao_charges": {"H271": -0.12, "H272": 0.24, "Al167": 1.29, "Al158": 1.36, "Al150": 1.27, "O270": -0.86}}, "end": {"iao_charges": {"H271": 0.06, "H272": 0.1, "Al167": 1.31, "Al158": 1.35, "Al150": 1.27, "O270": -0.9}}}, "ends_in_HSE06": {"start": [{"atom": "H271", "bonds_angstrom": {"Al167": 1.635, "Al150": 1.655}, "bond_angles_degrees": [152.5]}, {"atom": "H272", "bonds_angstrom": {"O270": 0.974}}, {"atom": "Al167", "bonds_angstrom": {"H271": 1.635, "O220": 1.751, "O201": 1.753, "O213": 1.819, "O200": 2.022}}, {"atom": "Al158", "bonds_angstrom": {"O236": 1.739, "O267": 1.769, "O249": 1.823, "O208": 1.963}, "bond_angles_degrees": [85.6, 98.0, 102.5, 120.4, 121.7, 125.0]}, {"atom": "Al150", "bonds_angstrom": {"H271": 1.655, "O219": 1.864, "O236": 1.868, "O199": 1.9, "O233": 1.917, "O270": 2.012}}, {"atom": "O270", "bonds_angstrom": {"H272": 0.974, "Al174": 1.965, "Al157": 1.988, "Al150": 2.012}, "bond_angles_degrees": [92.5, 92.8, 99.4, 103.3, 129.2, 130.4]}], "end": [{"atom": "H271", "bonds_angstrom": {"H272": 0.771, "Al167": 1.864}, "bond_angles_degrees": [83.5]}, {"atom": "H272", "bonds_angstrom": {"H271": 0.771}}, {"atom": "Al167", "bonds_angstrom": {"O220": 1.725, "O201": 1.755, "O213": 1.778, "H271": 1.864, "O200": 1.868}}, {"atom": "Al158", "bonds_angstrom": {"O236": 1.739, "O267": 1.773, "O249": 1.812, "O208": 1.93}, "bond_angles_degrees": [87.1, 100.6, 103.3, 117.0, 119.2, 127.3]}, {"atom": "Al150", "bonds_angstrom": {"O236": 1.828, "O199": 1.846, "O233": 1.848, "O270": 1.869, "O219": 1.907}}, {"atom": "O270", "bonds_angstrom": {"Al157": 1.848, "Al174": 1.858, "Al150": 1.869}, "bond_angles_degrees": [94.6, 131.8, 131.9]}]}, "near_atoms_in_HSE06_angstrom": {"start": {"H272": [-0.07, -0.51, -0.77], "H271": [0.12, 0.92, 0.75], "O270": [-1.03, -0.62, -0.64], "Al150": [-1.53, 0.9, 0.57], "Al167": [1.63, 1.21, 0.21], "O213": [2.0, -0.13, -0.95], "O196": [0.87, -2.36, -0.06], "O236": [-1.51, -0.29, 2.01], "Al174": [-0.84, -2.53, -0.23], "O199": [-1.53, 2.38, -0.62], "Al157": [-1.57, -1.0, -2.52], "O220": [1.23, 2.77, -0.49], "O201": [2.18, 1.24, 1.87], "O115": [0.15, -0.97, -2.96], "O233": [-3.29, 0.2, 0.3], "O262": [-2.46, 0.58, -2.5], "Al158": [-0.78, 0.38, 3.44], "O219": [-2.2, 2.25, 1.67], "O98": [-1.51, -2.74, -1.93], "Al151": [-3.06, -1.33, 1.44], "O267": [0.9, -0.01, 3.85], "O200": [3.49, 1.85, -0.28], "Al186": [4.01, 0.43, -1.22], "Al145": [-2.86, 3.33, 0.25], "O249": [-0.87, 2.16, 3.82], "Al190": [3.78, 2.01, 1.56], "Al188": [2.85, 3.64, -0.56], "O208": [-2.31, 0.19, 4.65], "O194": [-0.48, -1.93, 4.89], "Al185": [-2.66, 2.19, 4.33], "Al181": [-1.44, -0.83, 5.91]}, "top, those over 0.1 Å from the start": {"H272": [0.0, 0.0, 0.0], "H271": [0.3, 0.47, 0.66], "O270": [-1.17, -0.59, -0.59], "Al150": [-1.69, 0.88, 0.54], "Al167": [1.78, 1.18, 0.1], "O213": [2.12, -0.16, -1.04], "Al174": [-0.82, -2.4, -0.2], "Al157": [-1.49, -0.92, -2.41], "O233": [-3.41, 0.22, 0.33]}, "end, those over 0.1 Å from the start": {"H272": [0.35, -0.05, 0.31], "H271": [0.52, 0.22, 1.01], "O270": [-1.25, -0.6, -0.6], "Al150": [-1.7, 0.84, 0.5], "Al167": [1.83, 1.18, 0.09], "O213": [2.13, -0.15, -1.04], "Al174": [-0.83, -2.37, -0.21], "Al157": [-1.5, -0.91, -2.4], "O233": [-3.43, 0.23, 0.33]}}, "run_times": ["r²SCAN relaxation in our DFT code (270 atoms): 71 s on 16 vCPUs (AMD EPYC).", "r²SCAN single point with a search for lower states in our DFT code, 4 runs (270 to 271 atoms): 135 to 219 s each on 16 vCPUs (AMD EPYC, Intel Xeon).", "sketches of the reaction's routes from a model of springs: 4 s on 2 vCPUs (AMD EPYC).", "searches for saddles and their ends with a learned potential, and not DFT (271 atoms): 73 s on one shared H100.", "r²SCAN single point in our DFT code, 4 runs (271 atoms): 42 to 68 s each on 16 vCPUs (AMD EPYC, Intel Xeon).", "r²SCAN relaxation of a reaction's end in our DFT code, 8 runs (271 atoms): 93 to 295 s each on 16 vCPUs (AMD EPYC, Intel Xeon).", "r²SCAN elastic band in our DFT code (271 atoms): 1,162 s on 16 vCPUs (Intel Xeon).", "HSE06 relaxation in our DFT code (270 atoms): 19 s on one H200.", "HSE06 single point with a search for lower states in our DFT code, 4 runs (270 to 271 atoms): 35 to 48 s each on one H200.", "HSE06 relaxation of a reaction's end in our DFT code, 2 runs (271 atoms): 17 to 23 s each on one H200.", "HSE06 elastic band in our DFT code (271 atoms): 78 s on one H200.", "HISS single point with a search for lower states in our DFT code, 3 runs (271 atoms): 50 to 63 s each on one H200.", "HISS single point with a search for lower states in our DFT code (270 atoms): 63 s on one H100.", "r²SCAN displacements of hydrogen in our DFT code, 3 runs (271 atoms): 418 to 561 s each on 16 vCPUs (AMD EPYC, Intel Xeon)."]}